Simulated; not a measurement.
{"formula": "La11Cu4Zn9", "space_group": "Cmmm", "property": "plasma frequency and Fermi velocity", "method": {"name": "r²SCAN", "program": "The DFT code and BoltzTraP2 26.3.1", "known_error": "In our tests on 28 metals, its plasma frequencies missed the measured ones by 13% in the median and were mostly too high, most of all in the magnets Fe and FeSn, at 1.7 and 2.6 times the measured."}, "notes": ["BoltzTraP2 interpolated the bands from 3038 irreducible k-points. The sums over the Fermi surface are at 300 K, without spin–orbit coupling. The plasma frequency is Drude's, unscreened. All electrons are taken to have one mean free path λ, which isn't calculated. Correlations that make electrons heavier are left out."], "values": {"plasma_frequency_eV": 2.23, "rms_fermi_velocity_1e5_m_per_s": 2.39, "resistivity_times_mean_free_path_1e-16_ohm_m2": 26.5, "lowest_plasma_frequency_eV": 1.58, "highest_plasma_frequency_eV": 2.69, "resistivity_times_mean_free_path_along_best_axis_1e-16_ohm_m2": 19.0, "resistivity_times_mean_free_path_along_worst_axis_1e-16_ohm_m2": 52.6}, "structure": {"cell": {"a": 14.328, "b": 21.738, "c": 3.765}, "sites": [["La", "2a", 0, 0, 0], ["La", "4g", 0.2998, 0, 0], ["La", "4i", 0, 0.1686, 0], ["La", "4i", 0, 0.3737, 0], ["La", "8p", 0.2304, 0.1776, 0], ["Cu", "8q", 0.1572, 0.3972, 0.5], ["Zn", "2c", 0.5, 0, 0.5], ["Zn", "8q", 0.0991, 0.2714, 0.5], ["Zn", "8q", 0.1477, 0.0701, 0.5]], "relaxed_in": "r²SCAN", "starting_structure": "a calculated one from the Alexandria database"}, "ground_state": {"method": "r²SCAN", "program": "dft", "energy_above_hull_meV_per_atom": 28, "magnetic_order": "none"}, "notes_on_the_results": {"notes": ["The plasma frequency is 2.69 eV along c, 2.27 along a and 1.58 along b, with a root mean square of 2.23. On their own k-mesh, these sums have 0.81 states per eV and atom at the Fermi level.", "The resistivity times λ is 19.0 × 10⁻¹⁶ Ω m² along c, 24.1 along a and 52.6 along b, with a harmonic mean of 26.5."]}, "run_times": {"this_property": ["r²SCAN single point with band energies, 15 runs (24 atoms, 99 k-points): from 23 s (bands at 33 k-points) to 2.4 min (bands at 760 k-points) on 16 vCPUs, summing to 22 min.", "BoltzTraP2, band interpolation and Boltzmann transport, 6 runs (24 atoms, 18 bands): from 4 s (33 irreducible k-points) to 76 s (3,038 irreducible k-points) on 4 vCPUs (AMD EPYC), summing to 1.8 min.", "Together these used 6.0 vCPU-hours."]}}